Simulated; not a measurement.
{"formula": "CrPaTiO6", "space_group": "P-31c", "property": "magnetic ground state among collinear orders", "method": {"name": "r²SCAN+U (U = 1 eV on Cr and 1.4 eV on Ti)", "program": "dft", "known_error": "On oxides and halides with a U in our tests, it told rightly whether a magnet has a net moment or is an antiferromagnet in 158 of 184, missed measured ordered moments by 0.3 μB on average, and gave an order to 10 of 11 that really have none."}, "notes": ["The moments are spins alone, and a site's is that within a sphere whose radius is about 0.4 of its atom's shortest bond.", "The values with spin–orbit coupling rest on a further run, with no atom moved and the spins started along c. All the others leave it out.", "Few compounds of Pa have been made, so a missing competing phase is likelier than usual.", "In our tests on oxides, the gap in r²SCAN with a U missed measured ones by 0.5 eV on average, and was about as often too wide as too narrow."], "caution": "Some of these results are doubtful; see the notes after them.", "structure": {"cell": {"a": 5.339, "c": 8.437}, "sites": [["Cr", "2b", 0, 0, 0], ["Pa", "2c", "1/3", "2/3", 0.25], ["Ti", "2d", "2/3", "1/3", 0.25], ["O", "12i", 0.03, 0.3437, 0.6266]], "relaxed_in": "r²SCAN+U (U = 1 eV on Cr and 1.4 eV on Ti)", "starting_structure": "a calculated one from the Alexandria database"}, "values": {"magnetic_order": "ferromagnetic", "kind_of_order_is_decided_in_this_method": false, "net_moment_μB_per_formula_unit": 3.0, "magnetisation_T": 0.34, "site_moments_μB": {"Cr": 2.52}, "with_spin_orbit": {"sizes_of_spin_moments_μB": {"Cr": 2.52}, "net_spin_moment_μB_per_formula_unit": 3.0}, "without_it_on_the_same_k_points": {"sizes_of_spin_moments_μB": {"Cr": 2.52}, "net_spin_moment_μB_per_formula_unit": 3.0}, "list_of_orders": [{"order": "parallel spins", "energy_meV_per_magnetic_atom": 0}, {"order": "spins opposed in half of the Cr–Cr pairs at 4.22 Å and none at 5.34 Å", "energy_meV_per_magnetic_atom": 0.3}, {"order": "spins opposed in all of the Cr–Cr pairs at 4.22 Å and none at 5.34 Å", "energy_meV_per_magnetic_atom": 0.5}, {"order": "spins opposed in all of the Cr–Cr pairs at 4.22 Å and 2/3 at 5.34 Å", "energy_meV_per_magnetic_atom": 0.8}]}, "ground_state": {"method": "r²SCAN+U", "program": "dft", "energy_above_hull_meV_per_atom": 219}, "notes_on_the_results": {"notes": ["By their coarse meshes of k-points, the list's energies can be several meV off.", "The magnetic order is undecided, since the lowest states are too close to rank with confidence. One of them has opposed spins and no net moment, and the values are for another.", "This is the lowest state found from eight collinear starts. The list's distances and energies, per Cr, are from rougher runs with fewer k-points, on the structure relaxed from parallel spins. With the full k-points, and relaxed only where that promised a gain, the best other state of short period (spins opposed in all of the pairs at 4.22 Å and none at 5.34 Å) lies 0.5 meV per Cr higher. An order that turns over less often, as with two layers up and two down, or unevenly, as with one spin in four, lies closer to parallel spins, at +0.3 meV per Cr with the full k-points, but isn't counted as the best other state. The gap depends on the order: in r²SCAN+U and on the same k-points, another state, with opposed spins and no net moment, has a gap that is 0.18 eV wider. In the rougher runs, an opposed order at +0.5 meV per Cr has a gap in r²SCAN+U that is 0.27 eV wider than parallel spins'. The list leaves out further states, from +1.0 up."]}}